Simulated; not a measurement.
{"formula": "LiAlGeS4", "space_group": "I-4", "property": "effective masses", "method": {"name": "r²SCAN without spin–orbit coupling or phonons, as the bare bands' conductivity masses, averaged over each edge's carriers at 300 K", "program": "The DFT code and BoltzTraP2 26.3.1", "known_error": "In our tests against HSE06 with spin–orbit coupling, r²SCAN's mean masses were 8% off for the electrons of 12 semiconductors and 13% off for the holes of nine, which were mostly too light."}, "notes": ["A carrier's mass is the harmonic mean over directions.", "The distance to the next band is the least at one k-point, among the states within 0.1 eV of the edge.", "Coordinates of k are in the reciprocal axes of the conventional cell.", "The remaining notes are on the crystal's structure and ground state.", "The gap in r²SCAN is typically 20 to 30% too narrow, by our tests."], "caution": "Some of these results are doubtful; see the notes after them.", "structure": {"cell": {"a": 5.556, "c": 9.741}, "sites": [["Li", "2a", 0, 0, 0], ["Al", "2c", 0, 0.5, 0.25], ["Ge", "2b", 0, 0, 0.5], ["S", "8g", 0.2281, 0.2351, 0.3684]], "relaxed_in": "r²SCAN", "starting_structure": "a calculated one, made by putting other elements into a structure from the Materials Project or the Crystallography Open Database and relaxing it with the learned potential PET-OMat"}, "values": {"electron_mass_mₑ": 0.8, "electron_masses_by_direction_mₑ": {"in the ab plane": 0.97, "along c": 0.6}, "electron_density_of_states_mass_mₑ": 0.78, "effective_density_of_conduction_states_at_300_K_per_cm3": 1.7e+19, "conduction_bottom_at": "zone-boundary point k = (0, 0, 1)", "distance_to_the_next_conduction_band_eV": 1.05, "hole_mass_mₑ": 2.7, "hole_masses_by_direction_mₑ": {"in the ab plane": 2.5, "along c": 3.1}, "hole_density_of_states_mass_mₑ": 8.8, "effective_density_of_valence_states_at_300_K_per_cm3": 6.6e+20, "valence_top_at": "near k = (0.03, 0.6, 0.06)", "distance_to_the_next_valence_band_eV": 0.01}, "ground_state": {"method": "r²SCAN", "program": "dft", "energy_above_hull_meV_per_atom": 17, "magnetic_order": "none"}, "notes_on_the_results": {"notes": ["HSE06 puts the valence top at Γ, so the holes' masses may differ from these."]}, "run_times": {"this_property": ["r²SCAN single point with band energies, 3 runs (7 atoms, 4×4×4 k-mesh): from 3 s (bands at 9 k-points) to 12 s (bands at 67 k-points) on 4 vCPUs, summing to 21 s.", "r²SCAN single point with band energies, 4 runs (7 atoms, 4×4×4 k-mesh): from 6 s to 17 s (both of those: bands at 320 k-points) on 16 vCPUs, summing to 43 s.", "BoltzTraP2, band interpolation and Boltzmann transport (7 atoms, 4 bands, 583 irreducible k-points): 24 s on 4 vCPUs (AMD EPYC).", "Together these used 14 vCPU-minutes."]}}